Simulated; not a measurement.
{"formula": "BaSr2As2", "space_group": "P-3m1", "property": "point defect", "of": {"defect": "interstitial H"}, "method": {"name": "DD-RSH-CAM supercell at one k-point, with the atoms held where r²SCAN+rVV10 left them after a search in PBEsol, and corrected for its size", "program": "VASP 6.6.1, with our DFT code for the band gap and the permittivities, and pydefect 0.10.1 for the correction", "known_error": "Hydrogen's levels were 0.13 eV from measured ones on average in eight semiconductors."}, "notes": ["Charges from +1 to −1 were calculated, in a supercell of 50 atoms whose images lie 11.9 Å apart. There, at one mean-value k-point, away from Γ, VASP relaxed ten defect structures with PBEsol, and then, with r²SCAN+rVV10, the best at each charge that the defect held. A relaxation stops, often at its first step in the second functional, once it is predicted to gain under 4 meV more in the first or 8 meV in the second, and that gain is counted. One that runs out of steps may have up to 50 meV left. The size correction (after Kumagai and Oba) uses a static permittivity of 13.6 to 15.8 by axis.", "VASP then ran DD-RSH-CAM on four of the defect's structures and on the perfect cell, with the atoms held. Those are the states that were stable in r²SCAN or might become so, and the hybrid hasn't tested any other charge. The valence-band top is the perfect cell's highest level, moved by r²SCAN's step from its k-point to the true top, and the gap of 2.3 eV is DD-RSH-CAM's by our DFT code. DD-RSH-CAM's share of exact exchange falls from 100% at short range to 15% at long range, which is the inverse of the crystal's electronic permittivity, and is half way between at 0.4 Å.", "Only its likeliest places were calculated, so a lower one may have been missed. Only the nearest neighbours are listed, so longer bonds may be left out.", "The remaining notes are on the crystal's structure and ground state.", "The gap in r²SCAN+rVV10 is typically 20 to 30% too narrow, by our tests."], "values": {"host_band_gap_eV": 2.32, "stable_charges": [1, -1], "transition_levels": [{"charges": "+1/-1", "above_valence_band_eV": 1.32, "below_conduction_band_eV": 1.0}]}, "structure": {"cell": {"a": 5.116, "c": 7.905}, "sites": [["Ba", "1a", 0, 0, 0], ["Sr", "2d", "1/3", "2/3", 0.3496], ["As", "2d", "1/3", "2/3", 0.7591]], "relaxed_in": "r²SCAN+rVV10", "starting_structure": "a calculated one from the Alexandria database"}, "ground_state": {"method": "r²SCAN+rVV10", "program": "our DFT code", "energy_above_hull_meV_per_atom": 2, "magnetic_order": "none"}, "notes_on_the_results": {"notes": ["As the Fermi level rises through the gap, the defect's charge goes from +1 to −1. (+1/−1) lies 1.32 eV above the valence-band top and 1.00 eV below the conduction-band bottom. It takes more than one electron at once (negative U), and there the charge 0 lies 0.49 eV higher.", "Counting from the valence-band top, the study from r²SCAN+rVV10's energies, in HSE06's gap of 2.0 eV, has (+1/−1) at 1.01 eV. That puts (+1/−1) 1.01 eV below HSE06's conduction-band bottom.", "At a charge of +1, it has 1 As at 1.56 Å. At a charge of −1, it has 6 Sr at 2.96 to 3.05 Å."]}, "run_times": {"this_property": ["Our DFT code, r²SCAN DFPT permittivity and Born charges with their ground state (5 atoms, 108 k-points, further k-points of its own for the field's response): 32 s on 4 vCPUs (AMD EPYC).", "Our DFT code, RPA@r²SCAN dielectric matrix at one q-point with its ground state (5 atoms, 4 k-points, 748 empty bands, 150 eV screening cutoff): 11 s on 16 vCPUs (AMD EPYC).", "Our DFT code, DD-RSH-CAM single point (5 atoms, 75 k-points): 22 s on 16 vCPUs (AMD EPYC).", "Our DFT code, DD-RSH-CAM's screened stand-in single point with band energies (5 atoms, 75 k-points, bands at 3 k-points): 39 s on 16 vCPUs (AMD EPYC).", "Our DFT code, r²SCAN single point, 2 runs (5 atoms): 7 s (75 k-points) and 9 s (288 k-points) on 4 vCPUs (AMD EPYC).", "Our DFT code, r²SCAN single point with band energies, 4 runs (5 atoms, 75 k-points): from 8 s (bands at 21 k-points) to 12 s (bands at 61 k-points) on 4 vCPUs (AMD EPYC), summing to 38 s.", "Our DFT code, HSE06 single point with band energies (5 atoms, 75 k-points, bands at 3 k-points): 32 s on 16 vCPUs (AMD EPYC).", "Our DFT code, r²SCAN single point with band energies (5 atoms, 144 k-points, bands at 4 k-points): 6 s on 4 vCPUs (AMD EPYC).", "Our DFT code, r²SCAN DFPT Γ-point phonons, permittivity and Born charges with their ground state (5 atoms, 108 k-points, further k-points of its own for the field's response): 24 s on 16 vCPUs (AMD EPYC).", "pydefect, finite-size charge corrections, 22 runs: 2 to 5 s each on 4 vCPUs, summing to 56 s.", "Its runs, timed or not, include those on the perfect crystal, and the semilocal search for the defect's structures."]}}